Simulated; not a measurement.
{"material": "amorphous SiO₂/largely crystalline HfO₂ with an oxide layer of 50% Lu and 50% Nb", "family": "dipole layers between amorphous silica and largely crystalline hafnia", "design": {"dopant": "Nb", "codopant": "Lu", "share": 50}, "added_cations_1e14_per_cm2": {"Lu": 3.63, "Nb": 3.63}, "method": "Learned potentials made this structure. NEP89 quenched the two films, and PET-MAD relaxed them, and then, with every mass set to 25 u, melted the middle of the stack at 5000 K, held it at 3200 K for 4.5 ps, cooled it to 1400 K in 9 ps and then to 100 K, and relaxed it. r²SCAN at 500 eV (PAW, Γ point, dipole correction) then relaxed it for up to 12 steps, towards 0.12 eV/Å. Atoms tagged 0 stayed where the potentials put them, and those tagged 2 moved as one body. The undoped stacks' and crystalline oxides' values were calculated beforehand in the DFT code, with the same PAW files. A threshold shift is the vacuum step of a blank, which is the same stack with a layer of HfO₂, less this stack's.", "check_against_measurements": "This method missed its check: for six elements, differences between mean shifts were 0.32 V off, where 0.25 was allowed and predicting no change gives 0.44. That supports a large change's direction, and not its size. The other quantities are unchecked. No measured shift was compared for Lu. No measured shift was compared for Nb.", "limits": "There is no silicon channel, gate metal or fixed charge, and the layer was put at the interface by hand. The potentials have no explicit long-range electrostatics. PET-MAD's energies favour large dipoles more than r²SCAN's do, so it probably exaggerates differences between layers. The slab's free faces can set its gap. The melt's height is fixed by an assumed volume for each oxide, which the added thickness mostly repeats.", "note": "This is one small glass. Its step scatters from glass to glass by 0.6 to 1.2 V, depending on the layer, so only the mean of many is a prediction. A state's shares are as the DFT code divides it among the atoms, and another division would give other shares.", "zero_of_the_shifts": "The blank only adds HfO₂ to HfO₂, which should shift nothing, yet its vacuum step lies 0.26 ± 0.05 V from that of the stack with no layer, for an unknown cause. So the zero of these shifts is unsure by about that much, and those from the blank were mostly more negative than the measured ones.", "threshold_shift_of_all_cells_V": {"mean": 0.104, "standard_error": 0.074, "cells": 128, "mean_from_the_stack_with_no_layer": 0.369}, "r2SCAN": {"vacuum_step_hafnia_less_silica_eV": -1.251, "slab_gap_eV": 3.28, "highest_filled_state_shares": {"O": 0.95, "Si": 0.03, "Hf": 0.02, "Nb": 0.01, "Lu": 0.0}, "lowest_empty_state_shares": {"O": 0.33, "Si": 0.0, "Hf": 0.04, "Nb": 0.63, "Lu": 0.0}, "threshold_shift_V": 0.282, "largest_force_left_eV_per_angstrom": 0.627, "dopants": {"Lu": {"effective_coordination_number": 5.36, "oxygen_bond_angstrom": 2.231, "share_of_its_oxygens_on_Si": 0.47, "share_of_its_oxygens_on_Hf": 0.35}, "Nb": {"effective_coordination_number": 5.04, "oxygen_bond_angstrom": 1.945, "share_of_its_oxygens_on_Si": 0.11, "share_of_its_oxygens_on_Hf": 0.72}}, "Si_O_Si_bridges": 43, "oxygens_on_one_Si": 10, "O_O_bonds": 0}, "structure_from_the_learned_potentials": {"cell_angstrom": [10.5, 10.5, 30.0], "elements": "O O O Si O O Si O O Si Si Si O O Si Si O Si O Si O Si Si Si O O Si O Si O O O Si Si O O Si O O Si O O Si O O O O O O O O O O Si O Si Si O O Si O O O O O O O O Si O O O O Hf Hf O O O O O O O O Hf Hf O O Hf O O O Hf O O O O Hf Hf O O O O Hf O Hf O O O Hf O Hf Hf O O O O O Hf Hf Hf O O O Hf Hf O O Hf O Hf O O O Hf O Hf O O O O Hf O Hf O Nb Lu O O O Nb O Nb O O O Lu Lu O O O O O O O O Nb O Lu", "tags": "011011110011110001000010000011011101011110111101000011001110011110001010212112212221211212111111112222111222212212111221122122111222221121122211111111111111111111111111", "positions_angstrom": [[9.99, 1.163, 5.595], [6.05, 1.196, 10.789], [4.959, 7.111, 14.349], [6.334, 0.602, 7.385], [9.98, 8.258, 9.597], [1.441, 2.317, 17.258], [8.192, 3.404, 11.862], [1.322, 9.651, 10.506], [8.33, 4.993, 8.087], [7.31, 4.896, 9.351], [1.216, 2.777, 8.946], [4.6, 8.868, 10.1], [7.283, 7.393, 12.814], [0.674, 3.323, 10.356], [10.016, 8.405, 7.975], [2.273, 7.023, 7.205], [2.165, 5.665, 6.307], [7.751, 5.107, 16.218], [5.89, 4.426, 8.671], [10.462, 2.546, 6.384], [2.137, 4.033, 8.376], [7.879, 7.685, 6.161], [4.373, 4.674, 11.89], [8.198, 4.75, 6.47], [9.816, 9.944, 7.475], [5.176, 10.099, 6.833], [4.969, 8.501, 7.055], [7.59, 0.715, 6.366], [5.582, 2.073, 12.035], [7.385, 6.248, 10.249], [8.616, 7.689, 7.599], [4.726, 3.253, 11.282], [0.641, 2.671, 11.84], [0.406, 8.391, 10.924], [2.608, 6.528, 8.73], [7.803, 3.649, 10.294], [9.007, 10.452, 6.15], [9.582, 9.683, 14.987], [3.163, 5.252, 11.023], [6.942, 10.418, 10.399], [1.732, 1.334, 11.765], [3.49, 7.952, 6.61], [7.204, 6.057, 11.852], [10.335, 8.572, 12.434], [8.223, 10.303, 11.338], [4.626, 1.458, 13.138], [8.546, 9.016, 5.398], [1.262, 3.404, 13.087], [6.987, 0.029, 8.75], [0.841, 7.789, 7.254], [8.214, 6.169, 5.628], [1.482, 3.083, 6.023], [3.75, 7.728, 10.846], [6.579, 7.216, 14.359], [6.249, 7.796, 6.317], [5.566, 3.624, 7.272], [2.681, 6.622, 10.337], [8.285, 4.968, 12.399], [2.108, 1.444, 9.207], [2.477, 4.132, 6.791], [10.492, 2.224, 7.967], [6.972, 2.698, 12.661], [6.017, 9.114, 10.805], [3.744, 10.268, 10.232], [5.667, 5.616, 11.994], [5.664, 2.043, 7.585], [4.088, 3.887, 6.644], [4.992, 8.235, 8.644], [2.271, 0.426, 10.45], [6.736, 4.058, 6.224], [1.261, 7.009, 10.974], [9.41, 3.754, 6.041], [3.546, 0.411, 22.588], [1.056, 2.14, 19.302], [2.134, 5.667, 23.073], [5.637, 7.4, 18.942], [2.369, 9.319, 20.883], [8.755, 2.169, 24.553], [8.757, 9.165, 24.554], [7.949, 6.284, 17.365], [1.019, 0.418, 22.788], [6.27, 3.919, 22.788], [0.697, 9.168, 24.6], [6.458, 5.365, 18.78], [10.05, 0.417, 24.18], [1.267, 5.29, 17.216], [4.008, 5.294, 16.567], [2.135, 9.167, 23.074], [2.637, 3.939, 18.912], [8.756, 5.669, 24.555], [0.103, 3.945, 19.123], [9.145, 4.044, 20.504], [6.585, 4.306, 16.937], [1.444, 9.35, 16.997], [2.485, 5.589, 20.918], [5.225, 3.57, 18.903], [4.012, 7.308, 20.422], [9.086, 0.385, 20.465], [8.798, 7.412, 22.596], [3.505, 9.165, 24.546], [8.798, 0.413, 22.597], [0.696, 2.168, 24.601], [0.428, 5.334, 15.483], [7.581, 2.066, 21.035], [1.195, 5.77, 19.247], [6.271, 0.42, 22.788], [3.545, 3.915, 22.59], [1.017, 3.917, 22.785], [4.798, 7.417, 24.175], [10.224, 5.826, 20.706], [7.386, 9.169, 23.081], [2.133, 2.169, 23.073], [4.907, 9.148, 20.689], [5.944, 2.168, 24.601], [5.021, 5.525, 20.448], [2.594, 0.443, 18.808], [2.577, 7.418, 19.059], [4.798, 0.417, 24.174], [10.05, 3.917, 24.179], [1.205, 9.14, 19.168], [5.275, 0.539, 19.012], [1.02, 7.417, 22.787], [6.271, 7.419, 22.79], [3.876, 3.876, 20.522], [4.798, 3.917, 24.174], [5.945, 5.667, 24.602], [7.595, 9.187, 20.95], [6.415, 9.283, 19.274], [10.208, 9.14, 20.704], [7.385, 2.169, 23.08], [3.503, 2.166, 24.544], [3.505, 5.669, 24.545], [0.698, 5.666, 24.6], [10.05, 7.417, 24.179], [10.082, 2.156, 20.761], [9.044, 7.523, 20.313], [3.547, 7.413, 22.588], [4.99, 2.125, 20.904], [0.028, 7.452, 18.779], [8.795, 3.916, 22.597], [7.386, 5.668, 23.082], [5.945, 9.17, 24.601], [3.791, 0.381, 20.497], [9.178, 4.465, 15.764], [3.65, 5.808, 14.846], [8.766, 8.267, 16.596], [4.251, 9.76, 16.689], [3.961, 4.477, 13.467], [2.086, 6.752, 14.654], [2.838, 0.243, 16.721], [7.682, 0.638, 18.977], [2.803, 3.599, 16.972], [2.189, 0.279, 14.868], [7.712, 5.812, 20.509], [7.217, 8.494, 15.066], [8.522, 9.33, 13.18], [0.964, 8.877, 14.862], [7.713, 3.661, 19.145], [0.042, 0.403, 18.985], [7.137, 5.808, 14.864], [10.213, 7.147, 15.554], [9.525, 2.513, 12.09], [2.405, 2.138, 20.878], [3.739, 2.154, 16.197], [8.181, 8.52, 18.637], [6.425, 2.116, 19.516], [2.198, 4.118, 15.216], [2.853, 2.159, 13.956]]}, "structure_after_r2SCAN": {"cell_angstrom": [10.5, 10.5, 30.0], "elements": "O O O Si O O Si O O Si Si Si O O Si Si O Si O Si O Si Si Si O O Si O Si O O O Si Si O O Si O O Si O O Si O O O O O O O O O O Si O Si Si O O Si O O O O O O O O Si O O O O Hf Hf O O O O O O O O Hf Hf O O Hf O O O Hf O O O O Hf Hf O O O O Hf O Hf O O O Hf O Hf Hf O O O O O Hf Hf Hf O O O Hf Hf O O Hf O Hf O O O Hf O Hf O O O O Hf O Hf O Nb Lu O O O Nb O Nb O O O Lu Lu O O O O O O O O Nb O Lu", "tags": "011011110011110001000010000011011101011110111101000011001110011110001010212112212221211212111111112222111222212212111221122122111222221121122211111111111111111111111111", "positions_angstrom": [[9.99, 1.163, 5.595], [6.066, 1.189, 10.804], [4.912, 7.053, 14.241], [6.334, 0.602, 7.385], [9.996, 8.259, 9.587], [1.115, 2.468, 16.877], [8.158, 3.39, 11.833], [1.285, 9.712, 10.564], [8.33, 4.993, 8.087], [7.31, 4.896, 9.351], [1.198, 2.801, 8.964], [4.596, 8.879, 10.096], [7.237, 7.412, 12.666], [0.689, 3.359, 10.393], [10.016, 8.405, 7.975], [2.273, 7.023, 7.205], [2.165, 5.665, 6.307], [7.592, 4.924, 15.927], [5.89, 4.426, 8.671], [10.462, 2.546, 6.384], [2.137, 4.033, 8.376], [7.879, 7.685, 6.161], [4.382, 4.639, 11.835], [8.198, 4.75, 6.47], [9.816, 9.944, 7.475], [5.176, 10.099, 6.833], [4.969, 8.501, 7.055], [7.59, 0.715, 6.366], [5.556, 2.068, 12.029], [7.445, 6.269, 10.194], [8.616, 7.689, 7.599], [4.658, 3.19, 11.242], [0.584, 2.701, 11.873], [0.399, 8.41, 10.917], [2.608, 6.528, 8.73], [7.774, 3.627, 10.27], [9.007, 10.452, 6.15], [9.568, 9.514, 14.953], [3.162, 5.243, 10.995], [6.949, 10.419, 10.388], [1.738, 1.412, 11.801], [3.49, 7.952, 6.61], [7.232, 6.038, 11.78], [10.274, 8.561, 12.402], [8.249, 10.292, 11.29], [4.62, 1.423, 13.138], [8.546, 9.016, 5.398], [1.044, 3.403, 13.233], [6.987, 0.029, 8.75], [0.841, 7.789, 7.254], [8.214, 6.169, 5.628], [1.482, 3.083, 6.023], [3.765, 7.729, 10.845], [6.517, 7.214, 14.192], [6.249, 7.796, 6.317], [5.566, 3.624, 7.272], [2.693, 6.626, 10.336], [8.33, 4.959, 12.332], [2.093, 1.469, 9.233], [2.477, 4.132, 6.791], [10.492, 2.224, 7.967], [6.92, 2.748, 12.654], [6.01, 9.134, 10.803], [3.722, 10.273, 10.238], [5.713, 5.533, 11.85], [5.664, 2.043, 7.585], [4.088, 3.887, 6.644], [4.992, 8.235, 8.644], [2.266, 0.463, 10.479], [6.736, 4.058, 6.224], [1.286, 7.052, 10.982], [9.41, 3.754, 6.041], [2.971, 0.423, 22.141], [0.434, 2.198, 18.839], [1.559, 5.68, 22.626], [5.12, 7.302, 18.51], [1.772, 9.397, 20.487], [8.179, 2.182, 24.106], [8.181, 9.177, 24.107], [7.624, 6.056, 17.154], [0.444, 0.431, 22.341], [5.695, 3.932, 22.341], [0.122, 9.181, 24.153], [5.781, 5.316, 18.139], [9.475, 0.43, 23.733], [1.05, 5.299, 16.845], [3.95, 5.374, 16.645], [1.56, 9.18, 22.626], [1.967, 3.948, 18.679], [8.18, 5.682, 24.108], [-0.555, 4.0, 18.611], [8.528, 4.15, 20.047], [6.281, 4.133, 16.39], [1.376, 9.151, 16.704], [1.953, 5.608, 20.519], [4.419, 3.402, 18.251], [3.521, 7.229, 20.006], [8.476, 0.358, 19.992], [8.223, 7.425, 22.149], [2.93, 9.178, 24.099], [8.223, 0.426, 22.15], [0.121, 2.181, 24.154], [0.317, 5.062, 15.096], [6.959, 1.945, 20.578], [0.666, 5.781, 18.816], [5.696, 0.433, 22.341], [2.97, 3.927, 22.143], [0.442, 3.93, 22.338], [4.223, 7.43, 23.728], [9.661, 5.884, 20.224], [6.811, 9.181, 22.634], [1.558, 2.181, 22.626], [4.322, 9.128, 20.113], [5.369, 2.18, 24.154], [4.488, 5.406, 19.915], [2.08, 0.388, 18.364], [2.035, 7.425, 18.744], [4.222, 0.429, 23.726], [9.475, 3.93, 23.732], [0.685, 9.167, 18.784], [4.618, 0.592, 18.519], [0.444, 7.43, 22.34], [5.696, 7.432, 22.343], [3.314, 3.846, 20.141], [4.223, 3.93, 23.727], [5.37, 5.68, 24.155], [7.009, 9.208, 20.461], [5.742, 9.24, 18.588], [9.621, 9.123, 20.228], [6.81, 2.181, 22.633], [2.928, 2.178, 24.097], [2.93, 5.682, 24.098], [0.123, 5.679, 24.153], [9.475, 7.429, 23.732], [9.424, 2.2, 20.239], [8.385, 7.545, 19.864], [2.972, 7.426, 22.142], [4.436, 2.133, 20.47], [-0.518, 7.493, 18.236], [8.22, 3.929, 22.15], [6.81, 5.681, 22.635], [5.369, 9.182, 24.154], [3.231, 0.382, 20.084], [9.04, 4.275, 15.571], [3.637, 5.744, 14.834], [8.731, 8.006, 16.405], [4.277, 9.328, 16.633], [4.01, 4.467, 13.404], [2.103, 6.633, 14.481], [2.865, -0.072, 16.541], [7.073, 0.652, 18.467], [2.704, 3.474, 16.918], [2.28, 0.008, 14.693], [7.127, 5.83, 20.2], [7.116, 8.491, 14.922], [8.45, 9.348, 13.18], [0.903, 8.648, 14.597], [6.942, 3.714, 18.828], [-0.503, 0.407, 18.523], [7.172, 5.821, 14.61], [10.064, 6.861, 15.048], [9.468, 2.457, 12.035], [1.797, 2.095, 20.43], [3.492, 1.845, 16.152], [7.564, 8.5, 18.154], [5.85, 2.066, 19.049], [2.403, 4.048, 15.122], [2.819, 2.051, 13.96]]}, "run_times": ["melt and quench of 2 cells with the learned potential PET-MAD, 64 runs (168 atoms): 2,389 to 7,216 s each on 4 vCPUs (AMD EPYC, Intel Xeon).", "r²SCAN relaxation, 128 runs (168 atoms): 129 to 948 s each on 16 vCPUs (AMD EPYC, Intel Xeon).", "HSE06 single point, 4 runs (168 atoms): 418 to 875 s each on 16 vCPUs (AMD EPYC, Intel Xeon)."]}